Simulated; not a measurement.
{"material": "InAs/Hg₀.₃₁₂₅Cd₀.₆₈₇₅S₀.₃₇₅Se₀.₆₂₅ on InAs(110)", "family": "junctions between semiconductors of different families", "design": {"substrate": "InAs", "face": "110", "first": "InAs", "second": "Hg0.3125Cd0.6875S0.375Se0.625"}, "junction": "InAs/Hg₀.₃₁₂₅Cd₀.₆₈₇₅S₀.₃₇₅Se₀.₆₂₅ on InAs(110)", "substrate": "InAs", "face": "110", "method": "VASP. Each layer is strained to the substrate's lattice and relaxed in r²SCAN+rVV10. Its band edges are HSE06's, plus the shift that spin–orbit coupling gives the valence edge in r²SCAN. A superlattice of the two, relaxed in r²SCAN, lines them up. An alloy's conduction edge is the centre of its lowest unfolded valley. Its valence edge comes from the centre of its cell's three top levels, split again by the standard three-band formula, with its parents' calculated splitting under this strain and the cell's own strength of spin–orbit coupling.", "check_against_measurements": {"summary": "Against 14 measured junctions between families, the barrier for holes missed by 0.38 eV on average and by up to 0.75. Ten have germanium or its tin alloy as one side, six of them from one laboratory, and all ten steps came out too large in size. Only two join a III–V to a II–VI, and both came out about 0.2 eV too small. The other two, with silicon and copper chloride, came out 0.6 eV too small, and silicon-rich layers were left out of these rules after that was seen. Ten were measured on (001), where the offset depends on the interface's make-up, and all were calculated on (110). Barriers for electrons missed by 0.34 on average, their changes were no better than predicting none, and the gaps weren't scored.", "properties": {"barrier for holes": {"bar": "missed, with values 0.38 eV off on average against a bar of 0.34, though its error in a change is 0.17 where predicting no change has 0.49", "least_change_taken_as_resolved": "0.65 eV"}}, "failed": {"barrier for electrons": "an error in a change of 0.34 eV, against a bar of 0.17 and 0.33 for predicting no change"}}, "limits": "The atoms are at rest and the interfaces abrupt. Each layer is taken as coherent and uniform, whether or not it could be grown so. This method's gaps are mostly too small, by up to about 0.3 eV in cubic III–V compounds, 0.5 in cubic II–VI ones and 0.9 in ZnO, so it can close a narrow gap that is really open. Real interfaces between families mix and dope each other, which is left out. Against the centre of the top levels in cells of 256 atoms, in r²SCAN without spin–orbit coupling, an alloy's valence edge was mostly within 0.04 eV, but up to 0.12 too low in alloys of very unlike anions, whose highest, partly localised level lay up to 0.18 above it. The small cell also mixes the valleys, so the conduction edge can lie 0.3 eV above the cell's lowest level, and is then uncertain by about 0.1.", "definition": "A barrier is the step in energy that a carrier meets in passing from the first layer into the second, as the mean of the superlattice's two interfaces. For electrons it is the second layer's conduction edge less the first's, and for holes the first layer's valence edge less the second's.", "barriers_eV": {"HSE06": {"electrons": -0.049, "holes": 0.669}, "HSE06 with spin–orbit coupling": {"electrons": -0.049, "holes": 0.722}}, "alignment_as_calculated": "of type II, with electrons in the second layer and holes in the first, whose edges lie 0.25 eV apart (within the method's error of touching), though its smaller barrier is near enough to zero for the method's error to change the type", "first_layer": {"material": "InAs", "cell": "four atoms", "unstrained_a_by_Vegards_law_A": 6.086, "mean_strain_in_plane_percent": 0.0, "strain_along_growth_axis_percent": -0.0, "mean_tensile_stress_in_plane_GPa": -0.0, "mean_bond_lengths_A": {"In–As": 2.635}, "band_gap_eV": {"HSE06": 0.407, "HSE06 with spin–orbit coupling": 0.3}, "HSE06_valleys_above_conduction_edge_eV": {"Γ": [-0.0], "L": [1.19, 1.19, 1.19, 1.19], "X": [1.74, 1.74, 1.74], "Δ": [1.8, 1.8, 1.8]}, "r2SCAN_splitting_of_top_two_valence_bands_eV": 0.0, "structure_before_relaxing": {"cell_A": [[4.303, 0.0, 0.0], [0.0, 6.086, 0.0], [0.0, 0.0, 4.303]], "symbols": ["In", "As", "In", "As"], "positions_A": [[0.0, 0.0, 1.076], [0.0, 1.522, 3.228], [2.152, 3.043, 3.228], [2.152, 4.564, 1.076]]}, "structure_after_relaxing": {"cell_A": [[4.303, 0.0, 0.0], [0.0, 6.086, 0.0], [0.0, 0.0, 4.303]], "symbols": ["In", "As", "In", "As"], "positions_A": [[0.0, 0.0, 1.076], [0.0, 1.522, 3.228], [2.152, 3.043, 3.228], [2.152, 4.564, 1.076]]}}, "second_layer": {"material": "Hg0.3125Cd0.6875S0.375Se0.625", "cell": "one special quasirandom structure of 32 atoms", "unstrained_a_by_Vegards_law_A": 6.035, "mean_strain_in_plane_percent": 0.85, "strain_along_growth_axis_percent": -0.92, "mean_tensile_stress_in_plane_GPa": 0.7, "mean_bond_lengths_A": {"Cd–S": 2.556, "Cd–Se": 2.649, "Hg–S": 2.582, "Hg–Se": 2.668}, "band_gap_eV": {"HSE06": 1.028, "HSE06 with spin–orbit coupling": 0.973}, "HSE06_valleys_above_conduction_edge_eV": {"Γ": [0.0], "L": [1.85, 1.87, 1.98, 1.98], "X": [2.91, 2.91, 2.89], "Δ": [2.99, 2.99, 2.98]}, "splitting_of_top_two_valence_bands_from_its_parents_under_this_strain_eV": 0.048, "small_cells_own_highest_level_above_the_valence_edge_eV": 0.017, "structure_before_relaxing": {"cell_A": [[8.607, 0.0, 0.0], [0.0, 12.172, 0.0], [0.0, 0.0, 8.492]], "symbols": ["Cd", "S", "Cd", "S", "Cd", "Se", "Cd", "S", "Hg", "Se", "Hg", "Se", "Cd", "Se", "Cd", "S", "Cd", "S", "Hg", "Se", "Cd", "Se", "Cd", "S", "Hg", "Se", "Cd", "Se", "Hg", "Se", "Cd", "Se"], "positions_A": [[0.0, 0.0, 1.061], [0.0, 1.522, 3.184], [2.152, 3.043, 3.184], [2.152, 4.564, 1.061], [0.0, 0.0, 5.307], [0.0, 1.522, 7.43], [2.152, 3.043, 7.43], [2.152, 4.564, 5.307], [0.0, 6.086, 1.061], [0.0, 7.608, 3.184], [2.152, 9.129, 3.184], [2.152, 10.65, 1.061], [0.0, 6.086, 5.307], [0.0, 7.608, 7.43], [2.152, 9.129, 7.43], [2.152, 10.65, 5.307], [4.303, 0.0, 1.061], [4.303, 1.522, 3.184], [6.455, 3.043, 3.184], [6.455, 4.564, 1.061], [4.303, 0.0, 5.307], [4.303, 1.522, 7.43], [6.455, 3.043, 7.43], [6.455, 4.564, 5.307], [4.303, 6.086, 1.061], [4.303, 7.608, 3.184], [6.455, 9.129, 3.184], [6.455, 10.65, 1.061], [4.303, 6.086, 5.307], [4.303, 7.608, 7.43], [6.455, 9.129, 7.43], [6.455, 10.65, 5.307]]}, "structure_after_relaxing": {"cell_A": [[8.607, 0.0, 0.0], [0.0, 12.172, 0.0], [0.0, 0.0, 8.456]], "symbols": ["Cd", "S", "Cd", "S", "Cd", "Se", "Cd", "S", "Hg", "Se", "Hg", "Se", "Cd", "Se", "Cd", "S", "Cd", "S", "Hg", "Se", "Cd", "Se", "Cd", "S", "Hg", "Se", "Cd", "Se", "Hg", "Se", "Cd", "Se"], "positions_A": [[-0.003, 0.085, 1.121], [0.041, 1.561, 3.198], [2.156, 3.027, 3.179], [2.149, 4.506, 1.087], [0.061, 0.013, 5.229], [0.023, 1.561, 7.381], [2.153, 3.133, 7.397], [2.14, 4.523, 5.26], [0.068, 6.027, 1.053], [0.007, 7.58, 3.209], [2.144, 9.17, 3.231], [2.151, 10.71, 1.053], [0.006, 5.934, 5.28], [0.021, 7.595, 7.353], [2.146, 9.187, 7.332], [2.15, 10.718, 5.288], [4.307, 0.082, 1.121], [4.268, 1.561, 3.198], [6.457, 2.945, 3.229], [6.455, 4.525, 1.069], [4.242, 0.01, 5.228], [4.279, 1.559, 7.38], [6.453, 3.051, 7.327], [6.467, 4.536, 5.266], [4.232, 6.013, 1.057], [4.292, 7.595, 3.193], [6.46, 9.106, 3.174], [6.457, 10.704, 1.071], [4.301, 5.944, 5.285], [4.282, 7.61, 7.377], [6.461, 9.124, 7.396], [6.456, 10.713, 5.272]]}}, "superlattice_before_relaxing": {"cell_A": [[8.607, 0.0, 0.0], [0.0, 12.172, 0.0], [0.0, 0.0, 34.126]], "symbols": ["In", "As", "In", "As", "In", "As", "In", "As", "In", "As", "In", "As", "In", "As", "In", "As", "In", "As", "In", "As", "In", "As", "In", "As", "In", "As", "In", "As", "In", "As", "In", "As", "In", "As", "In", "As", "In", "As", "In", "As", "In", "As", "In", "As", "In", "As", "In", "As", "In", "As", "In", "As", "In", "As", "In", "As", "In", "As", "In", "As", "In", "As", "In", "As", "Cd", "S", "Cd", "S", "Cd", "Se", "Cd", "S", "Hg", "Se", "Hg", "Se", "Cd", "Se", "Cd", "S", "Cd", "S", "Hg", "Se", "Cd", "Se", "Cd", "S", "Hg", "Se", "Cd", "Se", "Hg", "Se", "Cd", "Se", "Cd", "S", "Cd", "S", "Cd", "Se", "Cd", "S", "Hg", "Se", "Hg", "Se", "Cd", "Se", "Cd", "S", "Cd", "S", "Hg", "Se", "Cd", "Se", "Cd", "S", "Hg", "Se", "Cd", "Se", "Hg", "Se", "Cd", "Se"], "positions_A": [[8.607, 0.0, 1.076], [8.607, 1.522, 3.228], [2.152, 3.043, 3.228], [2.152, 4.564, 1.076], [8.607, 0.0, 5.379], [8.607, 1.522, 7.531], [2.152, 3.043, 7.531], [2.152, 4.564, 5.379], [8.607, 0.0, 9.683], [8.607, 1.522, 11.834], [2.152, 3.043, 11.834], [2.152, 4.564, 9.683], [8.607, 0.0, 13.986], [8.607, 1.522, 16.138], [2.152, 3.043, 16.138], [2.152, 4.564, 13.986], [8.607, 6.086, 1.076], [8.607, 7.608, 3.228], [2.152, 9.129, 3.228], [2.152, 10.65, 1.076], [8.607, 6.086, 5.379], [8.607, 7.608, 7.531], [2.152, 9.129, 7.531], [2.152, 10.65, 5.379], [8.607, 6.086, 9.683], [8.607, 7.608, 11.834], [2.152, 9.129, 11.834], [2.152, 10.65, 9.683], [8.607, 6.086, 13.986], [8.607, 7.608, 16.138], [2.152, 9.129, 16.138], [2.152, 10.65, 13.986], [4.303, 0.0, 1.076], [4.303, 1.522, 3.228], [6.455, 3.043, 3.228], [6.455, 4.564, 1.076], [4.303, 0.0, 5.379], [4.303, 1.522, 7.531], [6.455, 3.043, 7.531], [6.455, 4.564, 5.379], [4.303, 0.0, 9.683], [4.303, 1.522, 11.834], [6.455, 3.043, 11.834], [6.455, 4.564, 9.683], [4.303, 0.0, 13.986], [4.303, 1.522, 16.138], [6.455, 3.043, 16.138], [6.455, 4.564, 13.986], [4.303, 6.086, 1.076], [4.303, 7.608, 3.228], [6.455, 9.129, 3.228], [6.455, 10.65, 1.076], [4.303, 6.086, 5.379], [4.303, 7.608, 7.531], [6.455, 9.129, 7.531], [6.455, 10.65, 5.379], [4.303, 6.086, 9.683], [4.303, 7.608, 11.834], [6.455, 9.129, 11.834], [6.455, 10.65, 9.683], [4.303, 6.086, 13.986], [4.303, 7.608, 16.138], [6.455, 9.129, 16.138], [6.455, 10.65, 13.986], [8.604, 0.085, 18.335], [0.041, 1.561, 20.411], [2.156, 3.027, 20.393], [2.149, 4.506, 18.3], [0.061, 0.013, 22.443], [0.023, 1.561, 24.594], [2.153, 3.133, 24.611], [2.14, 4.523, 22.474], [0.068, 6.027, 18.267], [0.007, 7.58, 20.423], [2.144, 9.17, 20.444], [2.151, 10.71, 18.267], [0.006, 5.934, 22.494], [0.021, 7.595, 24.567], [2.146, 9.187, 24.545], [2.15, 10.718, 22.502], [4.307, 0.082, 18.335], [4.268, 1.561, 20.411], [6.457, 2.945, 20.443], [6.455, 4.525, 18.283], [4.242, 0.01, 22.442], [4.279, 1.559, 24.594], [6.453, 3.051, 24.541], [6.467, 4.536, 22.48], [4.232, 6.013, 18.271], [4.292, 7.595, 20.407], [6.46, 9.106, 20.388], [6.457, 10.704, 18.284], [4.301, 5.944, 22.499], [4.282, 7.61, 24.591], [6.461, 9.124, 24.61], [6.456, 10.713, 22.486], [8.604, 0.085, 26.791], [0.041, 1.561, 28.867], [2.156, 3.027, 28.849], [2.149, 4.506, 26.756], [0.061, 0.013, 30.899], [0.023, 1.561, 33.05], [2.153, 3.133, 33.067], [2.14, 4.523, 30.93], [0.068, 6.027, 26.723], [0.007, 7.58, 28.879], [2.144, 9.17, 28.9], [2.151, 10.71, 26.723], [0.006, 5.934, 30.95], [0.021, 7.595, 33.023], [2.146, 9.187, 33.001], [2.15, 10.718, 30.958], [4.307, 0.082, 26.791], [4.268, 1.561, 28.867], [6.457, 2.945, 28.899], [6.455, 4.525, 26.739], [4.242, 0.01, 30.898], [4.279, 1.559, 33.05], [6.453, 3.051, 32.997], [6.467, 4.536, 30.936], [4.232, 6.013, 26.727], [4.292, 7.595, 28.863], [6.46, 9.106, 28.844], [6.457, 10.704, 26.74], [4.301, 5.944, 30.955], [4.282, 7.61, 33.047], [6.461, 9.124, 33.066], [6.456, 10.713, 30.942]]}, "superlattice_after_relaxing": {"cell_A": [[8.607, 0.0, 0.0], [0.0, 12.172, 0.0], [0.0, 0.0, 34.126]], "symbols": ["In", "As", "In", "As", "In", "As", "In", "As", "In", "As", "In", "As", "In", "As", "In", "As", "In", "As", "In", "As", "In", "As", "In", "As", "In", "As", "In", "As", "In", "As", "In", "As", "In", "As", "In", "As", "In", "As", "In", "As", "In", "As", "In", "As", "In", "As", "In", "As", "In", "As", "In", "As", "In", "As", "In", "As", "In", "As", "In", "As", "In", "As", "In", "As", "Cd", "S", "Cd", "S", "Cd", "Se", "Cd", "S", "Hg", "Se", "Hg", "Se", "Cd", "Se", "Cd", "S", "Cd", "S", "Hg", "Se", "Cd", "Se", "Cd", "S", "Hg", "Se", "Cd", "Se", "Hg", "Se", "Cd", "Se", "Cd", "S", "Cd", "S", "Cd", "Se", "Cd", "S", "Hg", "Se", "Hg", "Se", "Cd", "Se", "Cd", "S", "Cd", "S", "Hg", "Se", "Cd", "Se", "Cd", "S", "Hg", "Se", "Cd", "Se", "Hg", "Se", "Cd", "Se"], "positions_A": [[8.61, 0.027, 1.148], [8.605, 1.64, 3.225], [2.152, 3.163, 3.22], [2.152, 4.636, 1.053], [8.607, 0.118, 5.379], [8.608, 1.641, 7.531], [2.152, 3.163, 7.544], [2.152, 4.674, 5.386], [8.607, 0.122, 9.683], [8.605, 1.636, 11.84], [2.151, 3.156, 11.865], [2.151, 4.676, 9.705], [8.607, 0.138, 14.01], [8.61, 1.601, 16.179], [2.151, 3.099, 16.139], [2.152, 4.68, 14.024], [8.612, 6.126, 1.16], [8.605, 7.736, 3.234], [2.152, 9.256, 3.22], [2.152, 10.708, 1.039], [8.607, 6.198, 5.375], [8.608, 7.724, 7.524], [2.151, 9.248, 7.534], [2.152, 10.767, 5.383], [8.608, 6.199, 9.669], [8.606, 7.731, 11.812], [2.151, 9.251, 11.837], [2.151, 10.772, 9.686], [8.609, 6.199, 13.947], [8.616, 7.707, 16.097], [2.151, 9.217, 16.098], [2.151, 10.783, 13.988], [4.301, 0.026, 1.145], [4.305, 1.639, 3.224], [6.455, 3.169, 3.219], [6.455, 4.644, 1.053], [4.303, 0.118, 5.378], [4.303, 1.641, 7.531], [6.455, 3.16, 7.537], [6.455, 4.676, 5.384], [4.303, 0.122, 9.683], [4.305, 1.636, 11.84], [6.455, 3.161, 11.848], [6.455, 4.68, 9.691], [4.302, 0.139, 14.011], [4.299, 1.601, 16.18], [6.455, 3.081, 16.097], [6.455, 4.684, 14.003], [4.299, 6.127, 1.161], [4.305, 7.736, 3.236], [6.455, 9.264, 3.233], [6.456, 10.712, 1.052], [4.303, 6.199, 5.377], [4.302, 7.725, 7.525], [6.455, 9.245, 7.543], [6.455, 10.769, 5.396], [4.302, 6.199, 9.669], [4.304, 7.731, 11.81], [6.455, 9.255, 11.847], [6.455, 10.772, 9.693], [4.301, 6.2, 13.945], [4.294, 7.709, 16.094], [6.456, 9.195, 16.108], [6.455, 10.777, 14.005], [8.608, 0.06, 18.285], [0.047, 1.448, 20.43], [2.156, 2.928, 20.388], [2.149, 4.445, 18.298], [0.06, -0.112, 22.452], [0.021, 1.436, 24.601], [2.154, 3.004, 24.599], [2.14, 4.407, 22.474], [0.077, 6.067, 18.061], [0.003, 7.423, 20.408], [2.144, 8.979, 20.5], [2.151, 10.629, 18.335], [0.002, 5.812, 22.498], [0.02, 7.474, 24.571], [2.148, 9.061, 24.545], [2.151, 10.596, 22.502], [4.303, 0.06, 18.286], [4.262, 1.45, 20.432], [6.458, 2.815, 20.435], [6.454, 4.491, 18.326], [4.242, -0.114, 22.452], [4.282, 1.436, 24.601], [6.453, 2.932, 24.545], [6.47, 4.406, 22.482], [4.221, 6.056, 18.047], [4.292, 7.434, 20.383], [6.456, 8.937, 20.409], [6.455, 10.626, 18.33], [4.31, 5.818, 22.491], [4.283, 7.484, 24.59], [6.458, 9.002, 24.599], [6.455, 10.588, 22.471], [8.605, -0.043, 26.793], [0.044, 1.439, 28.866], [2.155, 2.907, 28.815], [2.15, 4.392, 26.736], [0.057, -0.113, 30.89], [0.008, 1.474, 33.042], [2.154, 3.073, 33.089], [2.137, 4.394, 30.899], [0.068, 5.914, 26.73], [0.008, 7.454, 28.897], [2.147, 9.042, 28.894], [2.152, 10.585, 26.723], [0.003, 5.805, 30.965], [0.012, 7.524, 33.023], [2.147, 9.155, 33.057], [2.151, 10.604, 30.945], [4.306, -0.044, 26.794], [4.265, 1.441, 28.867], [6.458, 2.816, 28.884], [6.456, 4.408, 26.741], [4.246, -0.116, 30.888], [4.296, 1.474, 33.038], [6.455, 3.052, 33.11], [6.475, 4.394, 30.938], [4.234, 5.902, 26.735], [4.291, 7.462, 28.888], [6.457, 8.972, 28.826], [6.456, 10.578, 26.733], [4.311, 5.786, 30.966], [4.291, 7.536, 33.036], [6.458, 9.106, 33.115], [6.456, 10.593, 30.913]]}, "run_times": ["r²SCAN+rVV10 relaxation of a strained layer in VASP, 2 runs (4 to 32 atoms): 54 to 1,991 s each on 16 vCPUs (AMD EPYC).", "r²SCAN and HSE06 levels of a strained layer in VASP, 2 runs (4 to 32 atoms): 94 to 2,963 s each on 16 vCPUs (AMD EPYC).", "r²SCAN levels of a strained layer, without and with spin–orbit coupling, in VASP, 2 runs (4 to 32 atoms): 46 to 846 s each on 16 vCPUs (AMD EPYC, Intel Xeon).", "r²SCAN relaxation of the superlattice in VASP (128 atoms): 4,970 s on 60 vCPUs (AMD EPYC)."]}